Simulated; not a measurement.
{"formula": "FeCuSb2", "space_group": "P-3m1", "property": "Bader charges", "method": {"name": "r²SCAN, with Bader's analysis of the density", "program": "our DFT code", "known_error": "In our tests on over 100 crystals, our DFT code's and VASP's mean charges of an element differed by 0.01 e in the median, and by about 0.3 e at most, in perchlorates, where our DFT code's match a calculation with all the electrons."}, "notes": ["A Bader charge is not an oxidation state: in a salt it's usually smaller, and in an alloy it also counts how the atoms share the space.", "Our own script averages the atoms' charges, and gives any maximum of the density on a bond between two like atoms of a non-metal or metalloid to those atoms.", "Electrons between the atoms, as in an electride, count as an atom's unless the density has a maximum there.", "The values leave out spin–orbit coupling.", "The remaining notes are on the crystal's structure and ground state.", "r²SCAN puts the magnetic metals Cr, Fe and Co too low in energy beside many of their compounds, so one that has been made can seem unstable, most of all where that element is among its competing phases.", "r²SCAN can give a metal moments that are too large, or that the real one lacks, and can choose the wrong order."], "caution": "The crystal's structure or ground state is in some doubt; see the notes after the results.", "structure": {"cell": {"a": 4.151, "c": 5.18}, "sites": [["Fe", "1a", 0, 0, 0], ["Cu", "1b", 0, 0, 0.5], ["Sb", "2d", "1/3", "2/3", 0.2342]], "relaxed_in": "r²SCAN", "starting_structure": "a calculated one from the Alexandria database"}, "values": {"mean_charges_e": {"Fe": 0.24, "Cu": -0.03, "Sb": -0.1}, "mean_basin_volumes_Å3": {"Fe": 12.9, "Cu": 14.0, "Sb": 25.2}}, "ground_state": {"method": "r²SCAN", "program": "our DFT code", "energy_above_hull_meV_per_atom": 90, "magnetic_order": "antiferromagnetic"}, "notes_on_the_results": {"notes": ["The remaining notes are on the crystal's structure and ground state.", "In its magnetic order, a distortion strains the crystal by up to 0.7% and shifts atoms by up to 0.02 Å, which is averaged out in the structure that is given."]}, "run_times": {"this_property": ["Our DFT code, r²SCAN single point with Bader charges (8 atoms, 576 k-points, spin-polarised): 30 s on 16 vCPUs (Intel Xeon)."]}}